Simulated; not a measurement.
{"film": "amorphous La₂O₃", "guest": "Pb", "charge": "+2", "method": "Plane-wave PAW DFT in our DFT code, at Γ, in fixed periodic cells with one added atom of the guest. Many starts were proposed by a learned potential, and r²SCAN found every structure here, with a cutoff of 330 eV, coarse grids and a held total spin. Energies are single points at those structures, with a free spin and the program's search for lower electronic states, in r²SCAN, r²SCAN+rVV10 and PBEsol at 570 eV, and in HSE06 and DD-PBE0 at 510 eV. (The cutoffs are smooth, and the program's warnings quote their upper ends, 10% higher.) Another method may prefer another site, spin or path than r²SCAN's. DD-PBE0 is PBE0 with 1/ε∞ of exact exchange, here 0.24. A full shell with a wide gap was tested for a magnetic state only in r²SCAN. There is no spin–orbit coupling, and no thermal or zero-point term. A cell's highest filled and lowest empty Kohn–Sham levels are given where they lie at the guest, shifted for its images, which can put them outside the gap.", "cells": "The film is modelled by 6 periodic cells, with no surface, which were chosen from 9 for a low energy and a wide gap. First the learned potential PET-MAD-S 1.6 quenched them from the melt at a median rate of about 400 K/ps, with springs to keep hot anions from pairing. r²SCAN, in an earlier build of our DFT code, then aged each by keeping whichever of over 100 local disturbances lowered it, and r²SCAN+rVV10 relaxed it to zero stress. This record uses 1 of them. Cell 2 is left out, as its film partly crystallised during the searches. Cell 3 is left out, as its film partly crystallised during the searches.", "check_against_measurements": "This film and charge haven't been checked. In the method's main check, which it missed, singly charged ions' barriers in SiO₂ and As₂Se₃ were about a quarter too low. Six looser comparisons were from 56% too low to 31% too high, and four disputed or doubtful measurements were missed by factors of 2 to 9.", "known_errors": "Cells' barriers scatter by a median 21% of their mean. A missed chain leaves a barrier too high, and a missed site too low. Searched twice as hard from another seed, 11 barriers under 2.8 eV moved by a mean of 7% (37% at worst). Higher ones are usually too high: 11 moved by a mean of 12% (39% at worst), mostly downwards. The RPA, at r²SCAN's structures, differed from 113 full shells' barriers by a mean of 4%, and VASP's r²SCAN from 14 barriers by 1%. In cells four times as large, 9 barriers at charge +1 moved by a mean of 1.4%, and 3 other saddles weren't found again. Real films have rarer and deeper traps, and other defects, than a few small cells do.", "film_alone": {"atoms_in_a_cell": {"La": 42, "O": 63}, "density_g_per_cm3": 6.28, "r²SCAN_permittivity_at_Γ_as_a_median_of_three_cells": {"static": 26.45, "optical": 4.24}, "gap_at_Γ_eV": {"r²SCAN": 3.87, "r²SCAN+rVV10": 3.78, "PBEsol": 3.37, "HSE06": 4.91, "DD-PBE0": 5.56}}, "definitions": "A cell's barrier is the highest top on the lowest chain of hops found that takes the guest from its lowest site to a site at least 10 Å away, and counts from the lowest site. The search, in r²SCAN, pulled the guest from the low sites in many directions, ran elastic bands between some of them, converged the saddles that mattered, and relaxed to both sides of each. The other methods were run only at the first site and r²SCAN's one or two highest tops, so they can miss their own highest. It's that atom's own barrier, with no field and no other defect. The charge is the whole cell's, and the barrier has no correction for its images. The film's strain energy is that of its atoms as they stand, with the guest taken away, over the untouched film. Its lasting change compares the last site with the first, each emptied and relaxed. Two of the film's atoms count as bonded up to 0.33 Å over their covalent radii's sum, unless both are Si, Ge, B or P and they share two or more N, O or C neighbours. A bond is listed as broken or made only if their distance also changes by over 0.5 Å, and a metal's contacts with metals, Si or Ge aren't listed.", "this_charge's_mean_energy_over_the_stablest_at_mid-gap_eV": {"r²SCAN": 0.0, "HSE06": 0.0}, "mean_barrier_eV": {"r²SCAN": 4.26, "r²SCAN+rVV10": 4.25, "PBEsol": 3.91, "HSE06": 4.39, "DD-PBE0": 4.4}, "methods_spread_percent_of_r²SCAN's": 12, "rates": {"about": "log₁₀ of the rate a second of such a move, from each method's mean barrier, with an assumed prefactor of 10¹³ a second, no field, and the film and the charge unchanged. An error of 0.2 eV is 1.5 powers of ten at 400 °C.", "100 °C": {"r²SCAN": -44.5, "r²SCAN+rVV10": -44.4, "PBEsol": -39.8, "HSE06": -46.3, "DD-PBE0": -46.4, "r²SCAN's_slowest_and_fastest_cells": [-44.5, -44.5]}, "400 °C": {"r²SCAN": -18.9, "r²SCAN+rVV10": -18.8, "PBEsol": -16.3, "HSE06": -19.9, "DD-PBE0": -19.9, "r²SCAN's_slowest_and_fastest_cells": [-18.9, -18.9]}}, "by_cell": {"cell 1": {"search": "6 paths that a learned potential proposed, 172 pulls and 10 bands met 167 sites and 31 converged saddles, in 18,342 force calls, of which the last 4,456 gained little or nothing.", "barrier_eV": {"r²SCAN": 4.26, "r²SCAN+rVV10": 4.25, "PBEsol": 3.91, "HSE06": 4.39, "DD-PBE0": 4.4}, "r²SCAN": {"lowest_site": {"film's_bonds_changed": {"broken": {"La–O": 24}, "made": {"La–O": 27}}, "neighbours_Å": "O 2.15, O 2.22, O 2.28", "guest's_Bader_charge_e": 1.12, "cell's_moment_μB": 0, "atoms_within_3.6_Å_of_the_guest_xyz": "O -0.40 -2.10 -0.25; O -0.37 -0.03 2.19; O -2.19 0.44 -0.42; O 2.46 -1.42 1.83; La -2.77 0.75 1.85; O -0.10 3.36 -0.81; O 3.18 0.84 -1.31"}, "highest_top": {"distance_from_the_lowest_site_Å": 10.4, "film's_bonds_changed_since_then": {"broken": {"La–O": 41}, "made": {"La–O": 40}}, "neighbours_Å": "O 2.15, O 2.21, O 2.52, O 2.62, La 3.06, La 3.33", "guest's_Bader_charge_e": 1.14, "cell's_moment_μB": 0, "highest_filled_level": {"over_the_film's_valence_edge_eV": 0.06, "share_on_the_guest": 0.17}, "film's_strain_energy_eV": 6.68, "atoms_within_3.6_Å_of_the_guest_xyz": "O 1.65 1.16 -0.73; O 1.15 -1.20 1.45; O 0.43 -1.59 -1.91; O -0.15 1.86 1.85; O -1.79 1.83 -1.56; La -0.61 -0.16 2.99; La 2.65 -0.92 -1.56; O -2.73 -0.02 1.69; La -0.77 0.13 -3.18; La -3.27 0.17 -0.58; La -1.34 3.29 0.30"}, "hops": [{"top_is": "the highest point of a pull or a band, as no saddle converged", "neighbours_there_Å": "O 2.17, O 2.47, O 2.48, O 2.68", "guest_moves_Å": 1.4, "film's_largest_move_Å": 1.3, "lesser_sites_passed": 1}, {"neighbours_at_the_top_Å": "O 2.17, O 2.22, La 3.28, La 3.55", "neighbours_there_Å": "O 2.15, O 2.20, O 2.27, La 3.28", "guest_moves_Å": 3.1, "film's_largest_move_Å": 2.4}, {"neighbours_at_the_top_Å": "O 2.13, O 2.17, La 3.06, La 3.33", "neighbours_there_Å": "O 2.19, O 2.36, O 2.49, O 2.59, La 3.12", "guest_moves_Å": 4.5, "film's_largest_move_Å": 1.8, "lesser_sites_passed": 2}, {"neighbours_there_Å": "O 2.12, O 2.19, O 2.37, La 3.29", "guest_moves_Å": 1.9, "film's_largest_move_Å": 2.0}, {"top_is": "the highest point of a pull or a band, as no saddle converged", "neighbours_at_the_top_Å": "O 2.13, O 2.19, O 2.23, La 3.58, La 3.73", "neighbours_there_Å": "O 2.17, O 2.25, O 2.26", "guest_moves_Å": 0.7, "film's_largest_move_Å": 1.6, "lesser_sites_passed": 2}, {"neighbours_at_the_top_Å": "O 2.15, O 2.21, O 2.52, O 2.62, La 3.06, La 3.33", "neighbours_there_Å": "O 2.20, O 2.26, O 2.33", "guest_moves_Å": 4.5, "film's_largest_move_Å": 2.9}], "film's_bonds_changed_at_the_end": {"broken": {"La–O": 48}, "made": {"La–O": 47}}, "lasting_change_in_the_film_eV": 1.49}}}, "doubts": ["Some of these results are doubtful; see the notes after them."], "notes_on_the_results": {"doubts": ["In cell 1 the guest leaves the film damaged, so a lower way probably exists, which may be a collective one."]}, "run_times": ["further relaxations at one charge, in r²SCAN at the searches' cutoff, in our DFT code (106 atoms): 130 s on one H100.", "a stretch of the search for hops, in r²SCAN at the searches' cutoff, in our DFT code, 2 runs (106 atoms): 390 to 1,622 s each on one H100.", "searches for saddles and their ends with a learned potential, and not DFT, 2 runs (106 atoms): 710 to 953 s each on one shared H100.", "saddles from proposed paths, in r²SCAN at the searches' cutoff, in our DFT code (106 atoms): 206 s on one H100.", "single points in r²SCAN, with the search for lower states, in our DFT code, 4 runs (105 to 106 atoms): 288 to 918 s each on 8 vCPUs (AMD EPYC 9755).", "single points in r²SCAN, then r²SCAN+rVV10, then PBEsol, with the search for lower states, in our DFT code, 3 runs (106 atoms): 190 to 285 s each on 8 vCPUs (AMD EPYC 9755).", "single points in HSE06, then DD-PBE0, with the search for lower states, in our DFT code, 3 runs (106 atoms): 16 to 32 s each on one H100.", "relaxations of the film with the guest taken out, in r²SCAN at the searches' cutoff, in our DFT code (105 atoms): 1,046 s on 4 vCPUs (AMD EPYC 9755)."]}